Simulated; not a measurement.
{"step": "Si3H8* → SiH3SiH2SiH2* + H*", "covered_by": "acac*, 5 in the cell, or 3.4 a nm²", "abbreviations": {"acac": "acetylacetonate, C5H7O2"}, "face": "CoSi₂(111)", "about": "Part of a network of reactions for the thermal atomic layer deposition of CoSi2 on itself. The slab was cut from the crystal at rev-vdW-DF2's lattice (a = 5.349 Å), and is 10.7 Å thick, with its lowest 50% of atoms held and Si outermost. In rev-vdW-DF2 it had the lowest surface energy of 18 endings of 9 low-index faces that aren't polar, each in its smallest cell, at chemical potentials midway between those of the film's equilibria with its two neighbouring solids. In rev-vdW-DF2's tests of this slab with Cl, CO and an adatom, a finer k-mesh than the energies' moved an energy of adsorption by up to 0.02 eV (1.6%), a wider cell (where the site was the same) by 0.01 eV (1.2%), and more held layers by 0.09 eV (7.5%), where the percentages are of those energies' mean size.", "method": "Plane-wave PAW DFT in our DFT code. rev-vdW-DF2 made the structures and vibrations, from starts that learned potentials proposed, and r²SCAN+rVV10, optB88-vdW and RPBE are single points on those structures. optB88-vdW is close kin to rev-vdW-DF2, so their agreement shows little. RPBE has no dispersion, so it binds large fragments too weakly, to the slab and to each other. A star marks what is adsorbed. Energies are electronic, with no zero-point energy unless they say so. PET-MAD ran with D3 dispersion. The slab is Co48Si96, with its lowest 72 atoms held, in a cell of 1.49 nm² by 32.5 Å, with a dipole correction. Its k-mesh is 2×2 shifted for structures and 3×3 shifted for energies, which are extrapolated from a Gaussian smearing of 0.2 eV. Each energy had a search for lower electronic states. rev-vdW-DF2's also tested for a magnet, and the other methods have spin only where it found one. In a bond or a structure the slab's atoms are marked (s) and the layer's (l), and z is from the slab's highest atom under the layer alone. Atoms count as bonded within 1.22 times the sum of their covalent radii plus 0.1 Å, and hollows of different stacking aren't told apart. Wavenumbers are with the slab held still, so by the reduced mass the stretch of a bond to one of its atoms is too low, by up to about half where that atom is much the lighter. The layer is held still too, so the stretch of a heavy atom's bond to one of its light atoms can be several times too low. The layer's copies are spectators, and whatever the equation names is added to them. Every structure has that same count, which stay whole on the slab but are arranged anew, and its energy is taken against the layer alone, as its own search arranged it, which needn't be the lowest way. What is added can squeeze the spectators into the rest of a small cell, which can cost more than on a wide face at this coverage. Only a metal atom that is added, bare or in a complex, may bond to spectators, and not if one of its ligands is their like. Any other bond to one counts as another species, and so as another step. Whether such a layer would form, or last at a process's temperature, isn't tested here. Each reactant and product is at its lowest found, in a cell of its own with the whole layer. But Si3H8* was sought by landing the free molecule, so a lower form may lie behind a barrier. A path may pass through such a form, and the values still count from the given one.", "the_layer_alone_in_rev-vdW-DF2": {"copies_by_their_bonds": {"O to 1 Si (×2)": 5}}, "search": "The learned potential PET-MAD began 18 scans and 40 guesses with the bonds half made, tried tops in 112 further arrangements of the spectators, and refined the lowest. DFT tried 2 of its lowest paths, and a lower one may exist. Moves between sites, of the spectators too, are taken to be faster than the step.", "known_errors": ["Against 15 barriers of small molecules on Ru, Rh, Ir and NiAl, derived from measurements (three are those of functionals that match molecular beams, one of them RPBE), the mean absolute error was 0.41 eV (46% of the mean size) in rev-vdW-DF2, 0.50 (55%) in r²SCAN+rVV10, 0.35 (39%) in optB88-vdW and 0.16 (18%) in RPBE. On average rev-vdW-DF2 put the 7 from the gas 0.56 eV (77%) too low, the 5 splittings on the surface 0.29 eV (31%) too low and the 3 recombinations 0.28 eV (22%) too high. In rev-vdW-DF2, 29 differences between them of over 0.2 eV (0.87 on average) were 58% off, and 86% had the right sign. So rev-vdW-DF2 missed our pass mark (0.2 eV and 25%, with differences under 50% off and 85% right in sign). RPBE met it. Trends between faces are barely tested. No measured case had a halogen, a precursor or a large ligand, or was on Mo or a silicide.", "That check is of clean faces. Among spectators only two values were checked, water's binding among O on Ru and CO's barrier to burning among O on Rh (with 0.44 of a layer, against the measured 0.5), and the mean absolute error was 0.18 eV (20% of the mean size) in rev-vdW-DF2, 0.33 (37%) in r²SCAN+rVV10, 0.18 (21%) in optB88-vdW and 0.27 (30%) in RPBE. These are too few for a pass.", "A lower arrangement may exist. A fragment that is no step's reactant has seldom had such a start.", "Of 161 random states and tops on covered faces, a search twice as long from another seed found one lower by over 0.1 eV for 29 (18%), by 1.12 eV at most, and only a higher one for 25. It found one for 1 of the 2 that had none.", "In 14 random cases with no spin in the narrower cells, VASP's r²SCAN+rVV10 gave the saddles' heights over their two ends within 0.008 eV of this program's on average (1.0% of their mean size), and 0.04 eV at worst."], "outcome": "The top is a saddle that was converged on DFT's forces, with a negative curvature along its mode. DFT relaxations from its two sides gave the structures before and after it. Those could stop at 0.05 eV/Å, so either may be a shelf and no true minimum.", "top_above_the_reactants_eV": {"covered": {"rev-vdW-DF2": 1.38, "r²SCAN+rVV10": 1.21, "optB88-vdW": 1.48, "RPBE": 2.52, "range": "1.31 eV, 80% of their mean size (0.27 eV without RPBE)"}, "clean": {"rev-vdW-DF2": 0.32, "optB88-vdW": 0.37, "RPBE": 0.37}}, "top_above_the_free_molecule_eV": {"covered": {"r²SCAN+rVV10": 0.87, "optB88-vdW": 0.97, "RPBE": 2.74, "signs": "agree"}, "clean": {"rev-vdW-DF2": -0.2, "r²SCAN+rVV10": -0.28, "optB88-vdW": -0.26, "RPBE": 0.66}}, "top_above_the_products_eV": {"covered": {"rev-vdW-DF2": 1.59, "r²SCAN+rVV10": 2.6, "optB88-vdW": 1.12, "RPBE": 1.58, "range": "1.48 eV, 86% of their mean size (1.48 eV without RPBE)"}, "clean": {"rev-vdW-DF2": 1.35, "r²SCAN+rVV10": 1.53, "optB88-vdW": 1.21, "RPBE": 1.21}}, "reaction_energy_eV": {"covered": {"r²SCAN+rVV10": -1.38, "optB88-vdW": 0.36, "RPBE": 0.94, "signs": "differ"}, "clean": {"rev-vdW-DF2": -1.03, "r²SCAN+rVV10": -1.3, "optB88-vdW": -0.84, "RPBE": -0.84}}, "rise_of_the_top_from_the_clean_face_eV": {"r²SCAN+rVV10": 1.15, "optB88-vdW": 1.22, "RPBE": 2.09, "signs": "agree"}, "rates": {"about": "By transition-state theory, at kT/h over the highest in free energy of the top and the two sides, with no tunnelling, diffusion or count of equivalent paths. Where two fragments meet, a constant is per site, and is to be multiplied by both coverages. The adsorbate's atoms vibrate harmonically on a rigid slab, with imaginary modes and those under 50 cm⁻¹ raised to that, which understates the entropy of what is loosely bound. They leave out the layer's own vibrations and the entropy of its arrangements.", "°C": [200, 300, 400], "forward": {"rev-vdW-DF2_zero_point_change_to_the_top_eV": -0.09, "rev-vdW-DF2_prefactor_over_the_top_at_300_°C_per_s": "1.7e+11", "log10_rate_constant_per_s": {"rev-vdW-DF2": [-2.5, -0.1, 1.6], "r²SCAN+rVV10": [-0.8, 1.3, 2.8], "optB88-vdW": [-3.6, -1.0, 0.8], "RPBE": [-14.7, -10.2, -7.0], "range": [13.9, 11.5, 9.8], "range_without_RPBE": [2.8, 2.3, 2.0]}}, "backward": {"rev-vdW-DF2_zero_point_change_to_the_top_eV": -0.07, "rev-vdW-DF2_prefactor_over_the_top_at_300_°C_per_s": "9.6e+12", "log10_rate_constant_per_s": {"rev-vdW-DF2": [-3.2, -0.4, 1.6], "r²SCAN+rVV10": [-14.0, -9.2, -5.9], "optB88-vdW": [1.8, 3.8, 5.2], "RPBE": [-3.1, -0.3, 1.7], "range": [15.8, 13.0, 11.1], "range_without_RPBE": [15.8, 13.0, 11.1]}}, "from_the_gas": {"about": "Of an ideal gas that is trapped at every collision, and then either leaves or takes this step, on 15 sites a nm². It assumes a free way to where the path begins, which may be a ready hole in the layer, so the real chance may be orders of magnitude lower.", "collisions_per_site_and_s_at_10_Pa": [8400.0, 7600.0, 7000.0], "log10_chance_per_collision_if_the_way_in_is_free": {"rev-vdW-DF2": [-15.7, -13.8, -12.4], "r²SCAN+rVV10": [-14.1, -12.4, -11.2], "optB88-vdW": [-15.1, -13.2, -11.9], "RPBE": [-34.0, -28.8, -25.2], "range": [19.9, 16.4, 14.0], "range_without_RPBE": [1.6, 1.4, 1.2]}}}, "in_rev-vdW-DF2": {"apart": {"Si3H8*": "it lies clear of the slab", "H*": "H to 1 Co", "SiH3SiH2SiH2*": "Si to 1 Si"}, "along_the_path": {"before": {"eV_against_the_top_on_the_structures_mesh": -0.82, "parting_Si8–H11_Å": 1.49, "bonded": "no bond to the slab"}, "top": {"eV_against_the_top_on_the_structures_mesh": 0.0, "parting_Si8–H11_Å": 1.82, "bonded": "Si to 1 Si; H to 1 Si"}, "after": {"eV_against_the_top_on_the_structures_mesh": -1.23, "parting_Si8–H11_Å": 2.98, "bonded": "Si to 1 Si; H to 1 Co and 1 Si"}}, "at_the_top": {"bonds_to_the_slab_Å": {"Si8–Si(s)": [2.47], "H11–Si(s)": [1.74]}, "own_bonds_Å": {"Si1–H2": 1.5, "Si1–H3": 1.5, "Si1–H4": 1.5, "Si1–Si5": 2.36, "Si5–H6": 1.51, "Si5–H7": 1.5, "Si5–Si8": 2.43, "Si8–H9": 1.5, "Si8–H10": 1.49, "Si8–H11": 1.82}, "bader_charge_e": -0.37, "bader_charges_e": {"Si1": 1.8, "Si5": 1.2, "Si8": 1.61}, "work_function_eV": {"the_layer_alone": 2.62, "with_it": 2.97}, "wavenumbers_cm-1": "904i 37 58 77 93 126 167 187 206 324 342 403 425 476 485 609 639 680 708 737 842 854 903 919 926 1195 2036 2072 2095 2110 2115 2126 2202", "to_the_nearest_spectators_Å": ["H7–H(l) 2.24", "Si1–H(l) 2.63", "Si8–H(l) 2.68"], "structure_Å": "Si1 0.00 0.00 5.84; H2 -1.36 -0.29 5.29; H3 -0.19 0.50 7.24; H4 0.71 -1.32 5.94; Si5 1.11 1.61 4.52; H6 0.61 2.84 5.22; H7 2.56 1.56 4.92; Si8 0.61 2.00 2.17; H9 -0.73 1.33 2.07; H10 0.44 3.47 2.28; H11 2.19 1.65 1.33; Si(s) 1.30 1.61 -0.16; H(l) 4.17 3.10 4.63; H(l) 0.35 -1.52 3.72; H(l) -1.45 2.62 3.76"}}, "notes": ["Some of the clean face's values are from a cell of another width.", "On the clean face, the saddle's mode hardly changes the reacting Si–H distance, so it's mainly another motion, such as a turn, a slide or an approach to the slab.", "The two faces' tops are bound in unlike ways, so their difference includes a change of path.", "In RPBE the reactant lies above the free molecule at this structure, so barriers and rates from that state mean little there."], "doubts": ["Some of these results are doubtful; see the notes after them."], "notes_on_the_results": {"doubts": ["H*, with the layer, moves an atom of the slab by about 1.4 Å, so it doesn't simply lie on the face as that was cut.", "SiH3SiH2SiH2*, with the layer, moves an atom of the slab by about 0.97 Å, so it doesn't simply lie on the face as that was cut.", "SiH3SiH2SiH2* on the clean face has a pose 0.38 eV lower in rev-vdW-DF2 that counts as broken, though its Si–H distance is only 2.06 Å, so its energy depends on where a bond is taken to end.", "In rev-vdW-DF2 2 of 4 starts of SiH3SiH2SiH2* on the clean face didn't stay as they were. The lowest of those became SiH3SiHSiH2* + H*, 0.38 eV below the given state, which may be short-lived."]}, "run_times": ["a search for a fragment's layers with the learned potential PET-MAD (270 atoms): 12,859 s on 16 vCPUs (AMD EPYC).", "anneals by molecular dynamics, and relaxations with a learned potential, and not DFT (214 atoms): 112 s on one shared H100.", "relaxations with a learned potential, and not DFT (214 atoms): 5 s on one shared H100.", "rev-vdW-DF2 relaxation of a slab in our DFT code, 4 runs (214 atoms): 685 to 832 s each on 16 vCPUs (AMD EPYC).", "rev-vdW-DF2 single point on a slab in our DFT code, with a search for lower electronic states, 2 runs (214 to 225 atoms): 437 to 589 s each on 32 vCPUs (AMD EPYC).", "a search for a fragment's poses with the learned potential PET-MAD (155 atoms): 873 s on 16 vCPUs (AMD EPYC).", "a search for a step's saddles with the learned potential PET-MAD, 2 runs (155 to 225 atoms): 2,977 to 6,948 s each on 16 vCPUs (Intel Xeon).", "a search for a fragment's poses among spectators with the learned potential PET-MAD (225 atoms): 1,490 s on 16 vCPUs (Intel Xeon).", "rev-vdW-DF2 search for a saddle and its ends in our DFT code, with the learned potential PET-MAD choosing the steps (225 atoms): 2,572 s on 16 vCPUs (Intel Xeon).", "r²SCAN+rVV10 single point on a slab in our DFT code, with a search for lower electronic states, 2 runs (214 to 225 atoms): 246 to 324 s each on 32 vCPUs (AMD EPYC).", "optB88-vdW single point on a slab in our DFT code, with a search for lower electronic states, 2 runs (214 to 225 atoms): 90 to 101 s each on 32 vCPUs (AMD EPYC, Intel Xeon).", "RPBE single point on a slab in our DFT code, with a search for lower electronic states, 2 runs (214 to 225 atoms): 53 to 63 s each on 32 vCPUs (AMD EPYC).", "rev-vdW-DF2 single point on a slab in our DFT code, with a search for lower electronic states (214 atoms): 65 s on 16 vCPUs (AMD EPYC).", "rev-vdW-DF2 force constants of an adsorbate by finite differences in our DFT code, 2 runs (225 atoms): 1,230 to 1,417 s each on 16 vCPUs (AMD EPYC, Intel Xeon)."]}